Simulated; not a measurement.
{"formula": "BaEu2ZnO5", "space_group": "Pnma", "property": "lattice thermal conductivity", "of": {"temperature_K": 300}, "method": {"name": "the phonons' Boltzmann equation with three-phonon, four-phonon and isotope scattering but none by spins, and wave-like tunnelling between branches, on forces from r²SCAN", "program": "The DFT code, phono3py 4.13 and FourPhonon 1.3, with our own scripts for the force constants", "known_error": "In our test of r²SCAN near 300 K on 44 crystals that are bonded in three dimensions, it lay typically 13% above single crystals' measured values and 50% above polycrystals', and one in ten was off by a factor of 2. None of those was a metal or a magnet, or held hydrogen."}, "notes": ["The conductivity is a mean over directions, for the perfect lattice as it is at 0 K, whether or not that survives to this temperature.", "The force constants were fitted to the forces in 40 randomly displaced supercells, without the long-range forces of Born charges, for which the crystal's gap in r²SCAN is too narrow.", "The forces are those of the ferromagnetic state that was calculated, at 0 K. Heat that the spins carry is left out, and so is their scattering of phonons. That scattering would lower the lattice's part, above all where the spins are disordered. In our test at 300 K, MnF₂, MnO and MnTe, and NiO and Fe₂O₃ with a U, came out at 0.7 to 1.4 times their measured conductivities, but Cr₂O₃ at 3.4 times.", "The strongest bonds set the cubic forces' share, which says little of a loosely held atom.", "The carriers' medians are weighted by the heat that each mode carries, and that of the free path needn't be the product of the other two. These medians follow whichever modes still carry the heat, so more scattering can raise them.", "Branches are counted from the lowest at each wavevector.", "The phonons' mesh has 147 wavevectors, and a listed mode's share of the heat is that of all its equivalent wavevectors together. The modes nearest Γ also stand for the longer waves that the mesh misses, so their shares, and those of the lowest frequencies, depend on the mesh.", "Tunnelling between branches is in the conductivity, and is left out of the shares of the heat and of the medians.", "An element's sites are numbered in the order in which the structure lists them.", "The heat capacity and the diffusivity too are the vibrations' alone.", "Wavevectors q are in the reciprocal axes of the conventional cell.", "The remaining notes are on the crystal's structure and ground state.", "r²SCAN puts Eu's filled 4f levels too high, which narrows the gap of a compound of divalent Eu or closes it, and its volume can be 5% too small. It also binds trivalent Eu too weakly, by about 0.6 eV for each Eu atom beyond its usual error, in our test against measurement.", "Beside the open 4f shell of trivalent Ce, Eu or Yb, the gap in r²SCAN usually opens at the 4f levels, and was 4 to 8 times too narrow in our tests on five oxides.", "r²SCAN can choose the wrong magnetic order, or give one to a crystal that really has none."], "caution": "The crystal's structure or ground state is in some doubt; see the notes after the results.", "structure": {"cell": {"a": 12.522, "b": 5.778, "c": 7.2}, "sites": [["Ba", "4c", 0.0998, 0.25, 0.073], ["Eu", "4c", 0.2092, 0.25, 0.6166], ["Eu", "4c", 0.4263, 0.25, 0.895], ["Zn", "4c", 0.3506, 0.25, 0.3052], ["O", "4c", 0.4017, 0.25, 0.5651], ["O", "8d", 0.0655, 0.5052, 0.6688], ["O", "8d", 0.2253, 0.004, 0.353]], "relaxed_in": "r²SCAN", "starting_structure": "a measured one from the Crystallography Open Database"}, "values": {"conductivity_W_per_m_K": 2.4, "conductivity_by_axis_W_per_m_K": {"a": 2.1, "b": 3.0, "c": 2.2}, "isotopically_pure_conductivity_W_per_m_K": 2.4, "conductivity_in_100_nm_grains_W_per_m_K": 1.9, "conductivity_by_axis_within_one_100_nm_grain_W_per_m_K": {"a": 1.7, "b": 2.5, "c": 1.6}, "frequency_below_which_heat_is_carried_in_100_nm_grains_cm-1": {"50%": 54, "90%": 244}, "percent_of_heat_by_the_lowest_three_branches_in_100_nm_grains": 53, "lattice_thermal_diffusivity_mm2_per_s": 0.98, "isochoric_heat_capacity_MJ_per_m3_K": 2.48, "heat_carriers": {"median_free_path_nm": 24, "median_speed_km_per_s": 2.5, "median_lifetime_ps": 8.8, "percent_of_heat_capacity_that_carries_half_the_heat": 0.58}, "frequency_below_which_heat_is_carried_cm-1": {"50%": 48, "90%": 177}, "percent_of_heat_by_frequency_cm-1": {"0 to 50": 52, "50 to 100": 27, "100 to 150": 9, "150 to 200": 3, "200 to 250": 2, "250 to 300": 2, "300 to 350": 2, "over 350": 3}, "percent_of_heat_by_branch": {"1": 19, "2": 28, "3": 15, "4": 4, "5": 7, "6": 1, "7 to 108": 26}, "modes_that_carry_the_most_heat": [{"branch": 3, "at": "q = (0, 0, 1/7)", "equivalent_wavevectors": 2, "frequency_cm-1": 32, "speed_km_per_s": 4.7, "lifetime_ps": 27, "percent_of_heat": 4.8}, {"branch": 2, "at": "q = (0, 0, 1/7)", "equivalent_wavevectors": 2, "frequency_cm-1": 20, "speed_km_per_s": 3.0, "lifetime_ps": 68, "percent_of_heat": 4.8}, {"branch": 3, "at": "q = (0, 1/7, 0)", "equivalent_wavevectors": 2, "frequency_cm-1": 46, "speed_km_per_s": 5.2, "lifetime_ps": 12, "percent_of_heat": 3.8}, {"branch": 2, "at": "q = (1/3, 1/7, 1/7)", "equivalent_wavevectors": 8, "frequency_cm-1": 43, "speed_km_per_s": 2.8, "lifetime_ps": 14, "percent_of_heat": 3.6}, {"branch": 3, "at": "q = (0, 1/7, 1/7)", "equivalent_wavevectors": 4, "frequency_cm-1": 53, "speed_km_per_s": 4.4, "lifetime_ps": 8.9, "percent_of_heat": 3.1}, {"branch": 1, "at": "q = (1/3, 1/7, 1/7)", "equivalent_wavevectors": 8, "frequency_cm-1": 35, "speed_km_per_s": 2.5, "lifetime_ps": 14, "percent_of_heat": 3.0}, {"branch": 1, "at": "q = (1/3, 1/7, 0)", "equivalent_wavevectors": 4, "frequency_cm-1": 33, "speed_km_per_s": 2.5, "lifetime_ps": 22, "percent_of_heat": 2.8}, {"branch": 5, "at": "q = (1/3, 0, 1/7)", "equivalent_wavevectors": 4, "frequency_cm-1": 57, "speed_km_per_s": 3.8, "lifetime_ps": 9.7, "percent_of_heat": 2.7}], "heat_capacity_weighted_anharmonic_linewidth_percent_of_frequency": 3.8, "cubic_forces_at_classical_thermal_displacements_percent_of_harmonic": 16, "four_phonon_percent_of_heat_carrying_phonons_scattering": 13, "tunnelling_percent_of_conductivity": 22}, "ground_state": {"method": "r²SCAN", "program": "dft", "energy_above_hull_meV_per_atom": 1, "magnetic_order": "ferromagnetic"}, "notes_on_the_results": {"notes": ["The conductivity would be 14% higher without four-phonon scattering, and unchanged in the relaxation-time approximation.", "Our own correction for the longest sound waves, which phono3py's mesh samples poorly, gives 13% of the conductivity.", "The grains' walls are taken to scatter every phonon. The conductivity in grains includes 0.54 W/(m K) of tunnelling, which was calculated again with the walls' scattering added to the modes' widths. The values by axis within one grain include tunnelling.", "Tunnelling isn't calculated again for the mean values without four-phonon scattering and with one isotope of each element, but is held at 0.54 W/(m K).", "By the fitted force constants, the lowest optical mode at Γ is 46 cm⁻¹, moving the atoms mostly along b, with 52% of its kinetic energy on Eu (45% on Eu1), 24% on O (21% on O3) and 17% on Ba; and the lowest mode of the waves that double the cell, at q = (1/2, 0, 0), is 25 cm⁻¹, moving the atoms mostly along b, with 52% of its kinetic energy on Eu (28% on Eu1 and 24% on Eu2), 22% on Ba and 16% on O (10% on O3). Under 40 cm⁻¹ the fit can be off by tens of cm⁻¹, and can hide a weak instability. A mode can be low because its atoms are heavy, so these shares needn't show which atom is held most loosely.", "A separate calculation of its harmonic spectrum, by frozen waves, found no imaginary mode at its own wavevectors.", "The remaining notes are on the crystal's structure and ground state.", "Its Eu has a moment of about 6 μB, which marks it as trivalent, or nearly so. The real trivalent ion has no moment in its ground state, since its orbital moment, which is left out here, cancels its spin. r²SCAN also puts its one empty majority-spin 4f level at or just above the Fermi level, which closes any real gap or makes it far too narrow."]}, "run_times": {"this_property": ["Drawing of randomly displaced supercells: 3 s on 4 vCPUs (AMD EPYC).", "r²SCAN single point, 42 runs (spin-polarised): from 94 s (108 atoms, 12 k-points) to 22 min (180 atoms, 16 k-points) on 16 vCPUs, summing to 6.3 h.", "r²SCAN single point, 2 runs (180 atoms, 30 k-points, spin-polarised): 8.5 to 16 min each on 32 vCPUs.", "phono3py and FourPhonon, phonon Boltzmann transport with three-phonon scattering and randomly sampled four-phonon processes, after a fit of force constants to given forces (36 atoms, 147 three-phonon q-points): 7.3 min on 16 vCPUs (Intel Xeon).", "Together these used 116 vCPU-hours."]}}